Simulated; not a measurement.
{"formula": "KPbCuCl4", "space_group": "P2_1/m", "property": "relaxed structure and formation energy", "method": {"name": "r²SCAN+rVV10", "program": "dft"}, "notes": ["The values with spin–orbit coupling rest on a further run, with no atom moved. All the others leave it out. In our tests on four compounds of Pb, formation energies lay 0.12 eV per atom below measured enthalpies on average without the coupling, and 0.03 below with it.", "The hull is built from a list of measured and predicted phases of these elements, in the same method. Most of those were relaxed by a learned potential and then loosely by DFT, which in a few left the potential's cell as it was.", "In our tests the cohesive energies of 22 transition metals missed by 0.4 eV per atom on average, and a compound carries its elements' errors in proportion.", "Without spin–orbit coupling, which lowers free atoms of Tl, Pb, Bi and Po, the cohesive energy is too high.", "A label such as Cl1 counts that element's sites, in the structure's order.", "The formation energy is relative to bcc K, fcc Pb, fcc Cu and Cl₂ molecules.", "Our list of phases has no other structure of this formula, so none was compared.", "r²SCAN binds monovalent Cu in halides too weakly against divalent Cu and the metal, by 0.3 to 0.5 eV for each Cu atom in our tests against measurement. So it makes the real CuCl, CuBr and CuI unstable, and halides with less Cu too stable.", "r²SCAN+rVV10 puts Cu's and Ag's filled d levels too high, so such a compound's gap is typically 1 to 2 eV too narrow, and can close.", "With spin–orbit coupling a gap in r²SCAN+rVV10 is usually too narrow, so it needn't be nearer the real one than the gap without."], "values": {"formation_energy_eV_per_atom": -1.443, "energy_above_hull_meV_per_atom": 32, "cohesive_energy_eV_per_atom": 3.36, "band_gap_eV": 2.75, "gap_is_direct": false, "least_direct_gap_eV": 2.76, "density_g_per_cm3": 4.26, "volume_Å3_per_atom": 25.14, "magnetic_order": "none", "formation_energy_with_spin_orbit_eV_per_atom": -1.4, "band_gap_with_spin_orbit_eV": 2.15, "least_direct_gap_with_spin_orbit_eV": 2.18, "dimensions_of_bonding": 3, "is_polar": false, "nearest_neighbours_Å": {"Cu–Cl": 2.22, "Pb–Cl": 2.94, "K–Cl": 3.07}, "neighbours": {"K": "9 Cl at 3.07 to 3.80 Å and 1 Cu at 3.75 Å", "Pb": "6 Cl at 2.94 to 3.00 Å and 1 Cu at 2.96 Å [PbCl₆ trigonal prism; 2 more Cl at 3.57 Å]", "Cu": "4 Cl (1 at 2.22, 1 at 2.24 and 2 at 2.41 Å) and 1 Pb at 2.96 Å [CuCl₄, with angles of 91, 103, 107 and 137°]", "Cl1": "1 Cu at 2.22 Å, 1 Pb at 3.00 Å and 4 K (1 at 3.15, 2 at 3.54 and 1 at 3.80 Å)", "Cl2": "1 Cu at 2.24 Å, 1 Pb at 2.97 Å and 1 K at 3.07 Å", "Cl3": "1 Cu at 2.41 Å, 2 Pb at 2.94 and 2.96 Å and 2 K at 3.20 and 3.25 Å"}, "lowest_mixture_of_other_formulas": [{"formula": "KPb2Cl5", "space_group": "P2_1/c", "share_of_atoms": 0.571, "formation_energy_eV_per_atom": -1.688, "structure_is_from": "the Materials Project"}, {"formula": "K2Cu2Cl5", "space_group": "Ima2", "share_of_atoms": 0.321, "formation_energy_eV_per_atom": -1.447, "structure_is_from": "Alexandria"}, {"formula": "Cu3Cl4", "space_group": "I-42m", "share_of_atoms": 0.062, "formation_energy_eV_per_atom": -0.725, "structure_is_from": "OQMD"}, {"formula": "Cu", "share_of_atoms": 0.045}], "energy_above_that_mixture_meV_per_atom": 32}, "structure": {"cell": {"a": 6.368, "b": 6.775, "c": 8.672, "beta": 109.84}, "sites": [["K", "2e", 0.2663, 0.25, 0.445], ["Pb", "2e", 0.2682, 0.25, 0.9405], ["Cu", "2e", 0.7744, 0.25, 0.8236], ["Cl", "2e", 0.9009, 0.25, 0.6145], ["Cl", "2e", 0.9211, 0.25, 0.0978], ["Cl", "4f", 0.4942, 0.5035, 0.7705]], "relaxed_in": "r²SCAN+rVV10", "before_relaxation": {"source": "a calculated one from the Alexandria database", "space_group": "P2_1/m", "cell": {"a": 6.59, "b": 7.176, "c": 8.707, "beta": 108.17}, "sites": [["K", "2e", 0.2443, 0.25, 0.4385], ["Pb", "2e", 0.2828, 0.25, 0.9477], ["Cu", "2e", 0.7176, 0.25, 0.8196], ["Cl", "2e", 0.9334, 0.25, 0.6492], ["Cl", "2e", 0.9409, 0.25, 0.0861], ["Cl", "4f", 0.4904, 0.5056, 0.7667]]}}, "notes_on_the_results": {"notes": ["DFT reaches this structure both by itself and after a learned potential has taken the relaxation's first steps. No distortion of lower symmetry was looked for, except any that an order of spins or orbitals brings, so the crystal may be unstable against one.", "Through its 6 Cl, Pb shares edges with 2 Pb and 2 Cu, and corners with 2 Cu. Through its 4 Cl, Cu shares edges with 2 Pb, and corners with 2 Pb. That count leaves out K.", "No moments survive from a start with parallel spins.", "The band gap is indirect, from the zone-boundary point k = (0.5, 0, 0) to a point near k = (0.26, 0.4, 0.05). The least direct gap lies at a point near k = (0.08, 0.43, 0.1). Here k is in the reciprocal axes of the conventional cell."], "on_the_method": {"known_error": "On compounds with a large volume per atom in our tests, it missed measured formation enthalpies by 0.06 eV per atom and volumes by 1.7% on average. Its competing phases and elements may have used any of our builds. Put on one zero, their energies agreed within 0.13 meV per atom in nine of ten, but about one magnetic run in fifty ended in another state."}}, "run_times": {"relaxation_and_ground_state": ["The learned potential PET-MAD, first guess at the structure, which DFT may not use (14 atoms): 18 s on 4 vCPUs (AMD EPYC).", "r²SCAN+rVV10 single point, 3 runs (14 atoms): from 11 s (3×3×3 k-mesh) to 22 s (24 k-points, spin-polarised) on 4 vCPUs (Intel Xeon), summing to 54 s.", "r²SCAN+rVV10 single point (14 atoms, 120 k-points): 17 s on 16 vCPUs (Intel Xeon).", "r²SCAN+rVV10 relaxation, 2 runs (14 atoms): 15 s (24 k-points, 6 steps) and 19 s (20 k-points, 8 steps) on 16 vCPUs (Intel Xeon).", "r²SCAN+rVV10 single point with band energies, 3 runs (14 atoms, 24 k-points): from 12 s (bands at 60 k-points) to 19 s (bands at 88 k-points) on 16 vCPUs (Intel Xeon), summing to 44 s.", "r²SCAN+rVV10+SOC single point with band energies, 2 runs (14 atoms, 3×3×3 k-mesh): 16 s (bands at 15 k-points) and 17 s (with a search for the band edges over many further k-points) on 16 vCPUs (Intel Xeon).", "Together these used 39 vCPU-minutes."]}}